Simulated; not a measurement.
{"formula": "Ca3Al3SbSi2O14", "space_group": "P321", "property": "surface energy and band edges", "of": {"face": "(1 1 -2 1)", "terminations": ["half a plane of O, with O at 0.24 Å beneath it as cut", "half a plane of O, with O at 0.27 Å and SiO2 at 0.76 Å beneath it as cut"]}, "method": {"name": "r²SCAN on a slab", "program": "dft"}, "notes": ["The cut leaves half of one plane on each side, and a face that ends in a whole plane can have very different values.", "The cut breaks 9.1 Ca–O (2.38 to 2.85 Å), 3.4 Al–O (1.76 to 1.77 Å), 1.1 Sb–O (1.97 Å) and 1.1 Si–O (1.64 Å) bonds per nm², for the two new faces together.", "The slab's two sides differ, so its energy and stress are their means, and any pair of numbers is in the order of the terminations.", "The slab is bare and stoichiometric. A learned potential (PET-OMat) chose its cut.", "The values leave out spin–orbit coupling.", "The remaining notes are on the crystal's structure and ground state.", "The gap in r²SCAN is typically 20 to 30% too narrow, by our tests."], "caution": "Some of these results are doubtful; see the notes after them.", "values": {"mean_surface_energy_J_per_m2": null, "ionisation_energy_eV": null, "electron_affinity_eV": null}, "structure": {"cell": {"a": 8.019, "c": 4.92}, "sites": [["Ca", "3e", 0.4254, 0, 0], ["Al", "3f", 0.7441, 0, 0.5], ["Sb", "1a", 0, 0, 0], ["Si", "2d", "1/3", "2/3", 0.4586], ["O", "2d", "1/3", "2/3", 0.7836], ["O", "6g", 0.0928, 0.227, 0.7608], ["O", "6g", 0.1562, 0.6849, 0.323]], "relaxed_in": "r²SCAN", "starting_structure": "a calculated one from the Materials Cloud three-dimensional crystals database, as copied in the data set Massive Atomic Diversity", "slab": {"atoms": 138, "thickness_A": 18.6, "surface_cell": {"a": 9.41, "b": 9.41, "gamma": 95.2}}}, "ground_state": {"method": "r²SCAN", "program": "dft", "energy_above_hull_meV_per_atom": 3, "magnetic_order": "none"}, "notes_on_the_results": {"notes": ["As cut, the slab has an electric field inside, from a polar cut or from charge that passes between its sides, and it wasn't relaxed. Another termination of this face needn't have one. Such a field tilts a slab's levels, and makes its energy depend on its thickness. So its figures are unreliable, and none is given as a value."], "on_the_method": {"known_error": "None applies, since it gives no value."}}, "run_times": {"this_property": ["The learned potential PET-OMat, first guess at the structure, which DFT may not use (23 atoms): 11 s on 4 vCPUs (Intel Xeon).", "The learned potential PET-OMat, screening and relaxations of candidate slabs, 5 runs (at most 128 atoms): from 95 s (1 face) to 9.8 min (13 faces) on 16 vCPUs, summing to 19 min.", "r²SCAN relaxation in a fixed cell (46 atoms, 8 k-points, cell with vacuum, 7 steps): 73 s on 4 vCPUs (Intel Xeon 6975P-C).", "r²SCAN relaxation in a fixed cell, 3 runs (cell with vacuum): from 50 s (69 atoms, 8 k-points, 7 steps) to 2.2 min (138 atoms, 4 k-points, 8 steps) on 16 vCPUs (AMD EPYC), summing to 4.6 min.", "r²SCAN single point, 10 runs: from 21 s (23 atoms, 72 k-points) to 4.9 min (23 atoms, 714 k-points) on 4 vCPUs, summing to 17 min.", "r²SCAN single point, 19 runs: from 38 s (69 atoms, 15 k-points, cell with vacuum) to 8.4 min (138 atoms, 36 k-points, cell with vacuum) on 16 vCPUs (AMD EPYC), summing to 72 min.", "r²SCAN single point with band energies, 2 runs (cell with vacuum): 1.9 min (69 atoms, 15 k-points, bands at 22 k-points) and 4.3 min (138 atoms, 9 k-points, bands at 14 k-points) on 16 vCPUs (AMD EPYC).", "r²SCAN single point with band energies, 2 runs (23 atoms, 36 k-points, bands at 1 k-point): 14 s each on 4 vCPUs (AMD EPYC).", "HSE06 single point with band energies (23 atoms, 36 k-points, bands at 3 k-points): 38 s on 16 vCPUs (Intel Xeon).", "HSE06 single point (46 atoms, 6 k-points, cell with vacuum): 10 min on 16 vCPUs (AMD EPYC).", "Together these used 31 vCPU-hours.", "These runs were for 8 cuts of its faces together."]}}